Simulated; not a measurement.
{"formula": "Ba8Al10O5(BO3)12", "space_group": "P-1", "property": "point defect", "of": {"defect": "F on O's site", "site": ["O", "2i", 0.0593, 0.2857, 0.8665]}, "method": {"name": "HSE06 supercell at one k-point, with the atoms held where r²SCAN left them after a search in PBEsol, and corrected for its size", "program": "VASP 6.6.1, with our DFT code for the band gap and the permittivities, and pydefect 0.10.1 for the correction"}, "notes": ["Charges from +1 to −1 were calculated, in a supercell of 71 atoms whose images lie 9.3 Å apart. There, at one mean-value k-point, away from Γ, VASP relaxed 14 defect structures with PBEsol, and then, with r²SCAN, the best at each charge that the defect held. A relaxation stops, often at its first step in the second functional, once it is predicted to gain under 4 meV more in the first or 8 meV in the second, and that gain is counted. One that runs out of steps may have up to 50 meV left. The size correction (after Kumagai and Oba) uses a static permittivity of 7.8 to 8.7 by axis. Of three sites it is on the one that is lowest at a charge of +1, by 0.72 and 1.18 eV in PBEsol. Its other charges were started only there, and on another site its levels may differ. Of the 21 sites that O has, only three were calculated.", "The remaining notes are on the crystal's structure and ground state.", "The gap in r²SCAN is typically 20 to 30% too narrow, by our tests."], "caution": "Some of these results are doubtful; see the notes after them.", "values": {"host_band_gap_eV": 6.25, "stable_charges": [1, -1], "transition_levels": [{"charges": "+1/-1", "above_valence_band_eV": 4.66, "below_conduction_band_eV": 1.59}]}, "structure": {"cell": {"a": 9.255, "b": 9.823, "c": 11.109, "alpha": 76.17, "beta": 73.37, "gamma": 78.04}, "sites": [["Ba", "2i", 0.2764, 0.448, 0.8558], ["Ba", "2i", 0.2891, 0.5565, 0.443], ["Ba", "2i", 0.2897, 0.072, 0.4465], ["Ba", "2i", 0.3041, 0.9251, 0.8476], ["Al", "2i", 0.0481, 0.1605, 0.0073], ["Al", "2i", 0.0797, 0.292, 0.7068], ["Al", "2i", 0.0839, 0.7888, 0.7035], ["Al", "2i", 0.3696, 0.863, 0.2045], ["Al", "2i", 0.3973, 0.3659, 0.1866], ["B", "2i", 0.0605, 0.9243, 0.3369], ["B", "2i", 0.0685, 0.426, 0.3344], ["B", "2i", 0.3195, 0.151, 0.0915], ["B", "2i", 0.3823, 0.6585, 0.0601], ["B", "2i", 0.401, 0.2154, 0.6562], ["B", "2i", 0.4035, 0.7153, 0.645], ["O", "1a", 0, 0, 0], ["O", "2i", 0.0344, 0.562, 0.3595], ["O", "2i", 0.0372, 0.0622, 0.3529], ["O", "2i", 0.053, 0.6355, 0.6663], ["O", "2i", 0.0594, 0.1353, 0.6659], ["O", "2i", 0.0593, 0.2857, 0.8665], ["O", "2i", 0.0746, 0.7686, 0.8643], ["O", "2i", 0.2041, 0.8472, 0.3304], ["O", "2i", 0.214, 0.3568, 0.3209], ["O", "2i", 0.2408, 0.1173, 0.0185], ["O", "2i", 0.2741, 0.3138, 0.6346], ["O", "2i", 0.2756, 0.8153, 0.6274], ["O", "2i", 0.3243, 0.2898, 0.0887], ["O", "2i", 0.3624, 0.7981, 0.0747], ["O", "2i", 0.3814, 0.554, 0.1672], ["O", "2i", 0.3953, 0.0429, 0.1674], ["O", "2i", 0.4039, 0.6351, 0.939], ["O", "2i", 0.4217, 0.5838, 0.6215], ["O", "2i", 0.4371, 0.0916, 0.6162], ["O", "2i", 0.4831, 0.2482, 0.7308], ["O", "2i", 0.4957, 0.2475, 0.3013]], "relaxed_in": "r²SCAN", "starting_structure": "a calculated one from the Materials Project"}, "ground_state": {"method": "r²SCAN", "program": "our DFT code", "energy_above_hull_meV_per_atom": 0, "magnetic_order": "none"}, "notes_on_the_results": {"notes": ["VASP then ran HSE06 on three of the defect's structures and on the perfect cell, with the atoms held. Those are the states that were stable in r²SCAN or might become so, and the hybrid hasn't tested any other charge. The valence-band top is the perfect cell's highest level, moved by r²SCAN's step from its k-point to the true top, and the gap of 6.2 eV is HSE06's by our DFT code.", "As the Fermi level rises through the gap, the defect's charge goes from +1 to −1. (+1/−1) lies 4.66 eV above the valence-band top and 1.59 eV below the conduction-band bottom. It takes more than one electron at once (negative U), and there the charge 0 lies 0.75 eV higher.", "Counting from the valence-band top, the study from r²SCAN's energies, in the same gap, has (+1/−1) at 4.69 eV.", "At a charge of +1, it has 2 Al at 1.78 to 1.81 Å, where O had 2 Al at 1.73 Å, and lies 0.3 Å off the site. At a charge of −1, it has 2 Ba at 2.49 Å and 2 O at 2.94 to 2.98 Å, where O had 2 Al at 1.73 Å and 1 O at 2.86 Å (of which 2 Al are now 3.11 to 3.39 Å away), and lies 2.4 Å off the site.", "At a charge of −1 it has moved so far that it is really an interstitial beside a vacancy. Only the nearest neighbours are listed, so longer bonds may be left out.", "HSE06 often makes so wide a gap too narrow, by a few tenths of an eV or, in the widest, by over 2 eV, so levels may lie further from one edge or both than is given, and one just inside the true gap may be missed."], "on_the_method": {"known_error": "Twenty donors' levels were 0.13 eV from measured ones on average, but the eight deeper than 0.1 eV were 0.3 off and the worst 1.2."}}, "run_times": {"this_property": ["Our DFT code, r²SCAN single point (71 atoms, 12 k-points): 17 s on 16 vCPUs (AMD EPYC).", "Our DFT code, HSE06 single point with band energies (71 atoms, 6 k-points, bands at 3 k-points): 6.1 min on 32 vCPUs (AMD EPYC).", "Our DFT code, r²SCAN single point with band energies (71 atoms, 36 k-points, bands at 4 k-points): 32 s on 16 vCPUs (AMD EPYC).", "Our DFT code, r²SCAN DFPT Γ-point phonons, permittivity and Born charges with their ground state (71 atoms, 12 k-points, further k-points of its own for the field's response): 5.9 min on 16 vCPUs (AMD EPYC).", "pydefect, finite-size charge corrections, 15 runs: 2 to 3 s each on 4 vCPUs (AMD EPYC), summing to 32 s.", "Its runs, timed or not, include those on the perfect crystal, and the semilocal search for the defect's structures."]}}